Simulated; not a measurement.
{"formula": "Rb4La3YS8", "space_group": "R-3m", "property": "relaxed structure and formation energy", "method": {"name": "r²SCAN+rVV10", "program": "dft"}, "notes": ["A learned potential took the relaxation's first steps, and DFT finished it. No distortion of lower symmetry was looked for, except any that an order of spins or orbitals brings, so the crystal may be unstable against one.", "The hull is built from a list of measured and predicted phases of these elements, in the same method. Most of those were relaxed by a learned potential and then loosely by DFT, which in a few left the potential's cell as it was.", "In our tests the cohesive energies of 22 transition metals missed by 0.4 eV per atom on average, and a compound carries its elements' errors in proportion.", "A label such as Rb1 counts that element's sites, in the structure's order.", "The formation energy is relative to bcc Rb, double hcp La, hcp Y (ferromagnetic in r²SCAN+rVV10, unlike the real metal; the moments lower that metal by about 40 meV per Y atom) and orthorhombic S₈.", "Our list of phases has no other structure of this formula, so none was compared.", "The gap in r²SCAN+rVV10 is typically 20 to 30% too narrow, by our tests."], "caution": "Some of these results are doubtful; see the notes after them.", "structure": {"cell": {"a": 8.466, "c": 22.824}, "sites": [["Rb", "3a", 0, 0, 0], ["Rb", "9e", 0.5, 0, 0], ["La", "9d", 0.5, 0, 0.5], ["Y", "3b", 0, 0, 0.5], ["S", "6c", 0, 0, 0.2342], ["S", "18h", 0.1611, 0.8389, 0.566]], "relaxed_in": "r²SCAN+rVV10", "before_relaxation": {"source": "a calculated one from the Alexandria database", "space_group": "R-3m", "cell": {"a": 8.529, "c": 23.081}, "sites": [["Rb", "3a", 0, 0, 0], ["Rb", "9e", 0.5, 0, 0], ["La", "9d", 0.5, 0, 0.5], ["Y", "3b", 0, 0, 0.5], ["S", "6c", 0, 0, 0.233], ["S", "18h", 0.1615, 0.8385, 0.565]]}}, "values": {"formation_energy_eV_per_atom": -2.18, "energy_above_hull_meV_per_atom": 8, "cohesive_energy_eV_per_atom": 4.99, "band_gap_eV": 2.8, "density_g_per_cm3": 3.88, "volume_Å3_per_atom": 29.52, "magnetic_order": "none", "dimensions_of_bonding": 3, "is_polar": false, "nearest_neighbours_Å": {"Y–S": 2.8, "La–S": 2.89, "Rb–S": 3.33}, "neighbours": {"Rb1": "6 S at 3.41 Å [RbS₆ octahedron, angles 80 to 100°]", "Rb2": "6 S at 3.33 Å [RbS₆ octahedron, angles 76 to 104°]", "La": "6 S (2 at 2.89 and 4 at 2.91 Å) [LaS₆ octahedron, angles 82 to 98°]", "Y": "6 S at 2.80 Å [YS₆ octahedron, angles 86 to 94°]", "S1": "3 La at 2.89 Å and 3 Rb at 3.33 Å", "S2": "1 Y at 2.80 Å, 2 La at 2.91 Å and 3 Rb (2 at 3.33 and 1 at 3.41 Å)"}, "lowest_mixture_of_other_formulas": [{"formula": "RbLaS2", "space_group": "R-3m", "share_of_atoms": 0.75, "formation_energy_eV_per_atom": -2.191, "structure_is_from": "the Materials Project"}, {"formula": "RbYS2", "space_group": "R-3m", "share_of_atoms": 0.25, "formation_energy_eV_per_atom": -2.182, "structure_is_from": "the Materials Project"}], "energy_above_that_mixture_meV_per_atom": 8}, "notes_on_the_results": {"notes": ["Through its 6 S, La shares edges with 4 La and 2 Y. Through its 6 S, Y shares edges with 6 La. That count leaves out Rb.", "No moments survive from a start with parallel spins.", "Whether the band gap is direct is left open, since the calculated cell is nearly 4 copies of a smaller one, whose bands it folds together."], "on_the_method": {"known_error": "On compounds with a large volume per atom in our tests, it missed measured formation enthalpies by 0.06 eV per atom and volumes by 1.7% on average. Its competing phases and elements may have used any of our builds. Put on one zero, their energies agreed within 0.13 meV per atom in nine of ten, but about one magnetic run in fifty ended in another state."}}, "run_times": {"relaxation_and_ground_state": ["The learned potential PET-MAD, first guess at the structure, which DFT may not use (16 atoms): 11 s on 4 vCPUs (Intel Xeon).", "r²SCAN+rVV10 single point (16 atoms, 25 k-points, spin-polarised): 19 s on 4 vCPUs (Intel Xeon).", "r²SCAN+rVV10 single point (16 atoms, 108 k-points): 3 s on 16 vCPUs (AMD EPYC).", "r²SCAN+rVV10 relaxation (16 atoms, 25 k-points, 5 steps): 8 s on 16 vCPUs (AMD EPYC).", "r²SCAN+rVV10 single point with band energies (16 atoms, 25 k-points, bands at 35 k-points): 10 s on 16 vCPUs (AMD EPYC).", "r²SCAN+rVV10 single point with band energies (16 atoms, 25 k-points, bands at 3 k-points): 21 s on 4 vCPUs (Intel Xeon).", "Together these used 9.0 vCPU-minutes."]}}